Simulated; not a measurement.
{"formula": "CsK2Au3", "space_group": "P4/mmm", "property": "spin–orbit splittings at the band edges", "method": {"name": "r²SCAN with spin–orbit coupling", "program": "dft", "known_error": "In our tests on 11 semiconductors with no atom heavier than tellurium, r²SCAN's split-off energies were typically 5% under the measured ones (in Carrier and Wei, arXiv:cond-mat/0403409), while its gaps are usually too narrow, and its spin splittings have had only one test against measurement (Sakano et al., arXiv:1205.3005)."}, "notes": ["The bands, and so the gap, were made self-consistent with spin–orbit coupling, with no atom moved.", "The crystal has an inversion, which with time reversal keeps every level twofold, so no band's spins are split.", "The remaining notes are on the crystal's structure and ground state.", "In an intermetallic compound, boride, carbide or silicide of a transition metal, the gap in r²SCAN can be too wide as well as too narrow."], "values": {"r²SCAN_gap_without_the_coupling_eV": 0.25, "r²SCAN_gap_with_the_coupling_eV": 0.21, "valence_top_at": "A", "conduction_bottom_at": "X", "valence_spin_splitting_meV": 0, "valence_spin_splitting_coefficient_α_eV_Å": 0, "conduction_spin_splitting_meV": 0, "conduction_spin_splitting_coefficient_α_eV_Å": 0}, "structure": {"cell": {"a": 4.054, "c": 11.984}, "sites": [["Cs", "1a", 0, 0, 0], ["K", "2g", 0, 0, 0.3428], ["Au", "1d", 0.5, 0.5, 0.5], ["Au", "2h", 0.5, 0.5, 0.1941]], "relaxed_in": "r²SCAN", "starting_structure": "a calculated one from the Alexandria database"}, "ground_state": {"method": "r²SCAN", "program": "dft", "energy_above_hull_meV_per_atom": 29, "magnetic_order": "none"}, "notes_on_the_results": {"notes": ["Without the coupling, neither edge is a threefold level that lies clear of the other bands, so no split-off energy is given."]}, "run_times": {"this_property": ["r²SCAN+SOC single point with band energies (6 atoms, 100 k-points, with a search for the band edges over many further k-points): 9 s on 16 vCPUs (Intel Xeon)."]}}